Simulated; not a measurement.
{"formula": "BaCu2Si2O7", "space_group": "Pnma", "property": "magnetic ordering temperature, exchange couplings and magnons", "method": {"name": "r²SCAN+U (U = 3 eV on Cu) fit to collinear orders' energies, with a classical Monte Carlo", "program": "The DFT code and UppASD 6.0.2", "known_error": "Our tests had too few crystals with such spins to give its error."}, "notes": ["The couplings are from the energies of collinear orders, with the relaxed crystal held. 14 runs were made, in cells of up to 96 atoms. The k-meshes have 8 to 18 points.", "The magnons are from linear spin-wave theory without anisotropy.", "Without a U, this fit gave KCuF₃ five times its measured temperature, so with spins on Cu its temperatures may be far too high.", "The Curie–Weiss temperature is much rougher than an ordering temperature, and can have the wrong sign where couplings compete.", "A coupling's neighbours are the number of such pairs that an atom of its first site has, on average.", "With the same couplings, quantum spins S would have mean-field and Curie–Weiss temperatures (S + 1)/S times as large as these classical ones.", "With a U the couplings and magnons may still be too strong. Classical spins order too low, which can hide that in the temperature.", "The remaining notes are on the crystal's structure and ground state.", "In our tests on ten oxides and oxychlorides of divalent Cu, the gap in r²SCAN with a U missed measured ones by 0.4 eV on average, and was from 1.0 too narrow to 0.4 too wide.", "r²SCAN+U can choose the wrong magnetic order, or give one to a crystal that really has none."], "caution": "Some of these results are doubtful; see the notes after them.", "values": {"neel_temperature_K": null, "mean_field_temperature_K": 80, "curie_weiss_temperature_K": -83, "model_keeps_the_order": true, "magnon_bandwidth_meV": 42, "fastest_magnon_speed_km_per_s": 18, "slowest_magnon_speed_km_per_s": 1.2, "mean_spins_with_what_they_induce_μB": {"Cu": 1.0}, "chief_couplings": [{"pair": "Cu–Cu", "distance_Å": 3.48, "neighbours": 2, "spins": "opposed", "J_meV": -10.1}, {"pair": "Cu–Cu", "distance_Å": 3.48, "neighbours": 2, "spins": "parallel", "J_meV": -0.2}, {"pair": "Cu–Cu", "distance_Å": 4.78, "neighbours": 1, "spins": "opposed", "J_meV": 0.2}, {"pair": "Cu–Cu", "distance_Å": 5.07, "neighbours": 1, "spins": "opposed", "J_meV": -0.7}, {"pair": "Cu–Cu", "distance_Å": 6.48, "neighbours": 1, "spins": "opposed", "J_meV": -0.18}]}, "structure": {"cell": {"a": 6.864, "b": 13.175, "c": 6.922}, "sites": [["Ba", "4c", 0.012, 0.25, 0.0421], ["Cu", "8d", 0.223, 0.5039, 0.7914], ["Si", "8d", 0.001, 0.6341, 0.4748], ["O", "4c", 0.4046, 0.25, 0.9865], ["O", "8d", 0.0655, 0.1143, 0.7456], ["O", "8d", 0.1715, 0.1336, 0.3652], ["O", "8d", 0.1817, 0.5585, 0.5321]], "relaxed_in": "r²SCAN+U (U = 3 eV on Cu)", "starting_structure": "a measured one from the Crystallography Open Database"}, "measured": ["The measured magnetic order is antiferromagnetic, at 1.5 K, by neutron diffraction, on a single crystal (Kenzelmann et al., arXiv:cond-mat/0012452, 2000).", "The measured Néel temperature is 9.2 K, by susceptibility and neutron diffraction, on a single crystal (Tsukada et al., arXiv:cond-mat/9902251, 1999).", "A real order can be non-collinear, or repeat over a longer distance than any of the few arrangements that are calculated."], "ground_state": {"method": "r²SCAN+U", "program": "dft", "energy_above_hull_meV_per_atom": 0, "magnetic_order": "antiferromagnetic"}, "notes_on_the_results": {"notes": ["They are fitted to E = −Σ J e·e over pairs of unit vectors, so a positive J favours parallel spins. There are 7 couplings, out to 6.5 Å, which take in those of longer bonds. Of the couplings, 2 are too small to tell from none, and taken as none. The fit misses the energies by 0.08 meV per spin, where those energies span 21 meV per spin.", "All of one atom's couplings add up to: Cu +20.6 meV. In such a sum each counts as positive where it favours this order. In the model, parallel spins lie 21 meV per spin above this order, with the structure held.", "In the model this order is stable against every small turn, so no spiral, canting or other order lies lower.", "In a classical Monte Carlo (UppASD) it orders at 12 K, against 80 K in mean field. In two directions or three the order has next to no stiffness against a slow twist, since its couplings are weak there, or cancel. The Monte Carlo's figure then rests on what little holds the order together, and on the shape of the sample that was simulated, so it isn't given as a value. Whether and where the real crystal orders would also depend on quantum fluctuations and on the anisotropy, which is left out."]}, "run_times": {"this_property": ["r²SCAN+U single point, 14 runs (spin-polarised): from 24 s (48 atoms, 18 k-points) to 88 s (96 atoms, 8 k-points) on 16 vCPUs, summing to 11 min.", "UppASD, classical Heisenberg Monte Carlo temperature scan with the model's ground state and spin waves (8 spins and 28 couplings per cell, supercells of some thousands of spins): 58 s on 16 vCPUs (Intel Xeon).", "Together these used 3.1 vCPU-hours."]}}